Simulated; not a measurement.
{"formula": "La2Au4Sn3Ge", "space_group": "P-4m2", "property": "orbital make-up of the electronic states", "method": {"name": "r²SCAN, with Löwdin's projections of the states", "program": "our DFT code", "known_error": "In our tests on 61 crystals, our DFT code and VASP agreed within 0.05 eV on a centre and 1 point on a share nine times in ten, but another choice of orbitals often changes a share by 10 to 60% of itself, and typically moves a centre by 0.1 eV, or by 0.3 for an early metal's d and 0.7 for a metal's p."}, "notes": ["Our DFT code projects the states on free atoms' orbitals, made orthogonal by Löwdin's method, and our own script averages over energy, so counts and shares are approximate.", "A shell's centre is the mean energy of the middle 80% of its filled states, over all its element's atoms, and its marks are the means around their 10% and 90% points. Its count includes its share of the bonds, so a formally empty shell has one too.", "Energies are from the Fermi level, and states are counted down to −12 eV, or −17 for La 5d, Sn 5s, Sn 5p, Ge 4s and Ge 4p. A shell may have gaps between its marks, so its centre is a mean and needn't be a level. Weight in a distant band can pull a mark far out, and the centre too.", "Densities of states are of both spins, and are converged to about 5%, except beside narrow peaks and in dips. Those at the Fermi level are averaged over about 0.1 eV, so beside a steep edge they take in its tail.", "The rest of the states lies in shells that aren't named, such as most elements' outer s, or in no orbital, as between the atoms. Most metals' empty p shells aren't projected on, so their neighbours' counts and shares take in part of that weight.", "The d shell of La is wide enough to take in part of the neighbours' states, so its weight in the filled states and at the Fermi level can be too high.", "The f shell of La is empty in the free atom, so its count is mixed in from other states, and its weight in the filled states and at the Fermi level depends much on the projection.", "These states are calculated without spin–orbit coupling, which would split Au 5d and Sn 5p."], "structure": {"cell": {"a": 4.681, "c": 10.828}, "sites": [["La", "2g", 0, 0.5, 0.249], ["Au", "1a", 0, 0, 0], ["Au", "1b", 0.5, 0.5, 0], ["Au", "2g", 0, 0.5, 0.6233], ["Sn", "1c", 0.5, 0.5, 0.5], ["Sn", "2g", 0, 0.5, 0.8675], ["Ge", "1d", 0, 0, 0.5]], "relaxed_in": "r²SCAN", "starting_structure": "a calculated one from the Alexandria database"}, "values": {"filled_shells": {"La 5d": {"electrons_per_atom": 2.1, "centre_eV": -2.39, "lower_mark_eV": -7.3, "upper_mark_eV": -0.4}, "La 4f": {"electrons_per_atom": 0.2, "centre_eV": -1.59, "lower_mark_eV": -5.4, "upper_mark_eV": -0.2}, "Au 5d": {"electrons_per_atom": 9.6, "centre_eV": -5.23, "lower_mark_eV": -6.3, "upper_mark_eV": -3.7}, "Sn 5s": {"electrons_per_atom": 1.5, "centre_eV": -7.78, "lower_mark_eV": -9.9, "upper_mark_eV": -2.3}, "Sn 5p": {"electrons_per_atom": 2.9, "centre_eV": -3.29, "lower_mark_eV": -6.5, "upper_mark_eV": -0.7}, "Ge 4s": {"electrons_per_atom": 1.6, "centre_eV": -8.3, "lower_mark_eV": -10.7, "upper_mark_eV": -2.2}, "Ge 4p": {"electrons_per_atom": 2.8, "centre_eV": -3.41, "lower_mark_eV": -7.1, "upper_mark_eV": -0.7}}, "states_at_the_fermi_level_per_eV_per_atom": 0.37, "mean_states_per_eV_per_atom_in_ranges_from_the_fermi_level": {"−1.5 to 0 eV": 0.47, "−0.3 to 0 eV": 0.4, "0 to 0.3 eV": 0.34, "0 to 1.5 eV": 0.57}, "shares_at_the_fermi_level_percent": {"La 5d": 32, "Sn 5p": 27, "Au 5d": 10, "Ge 4p": 9, "La 4f": 7, "Sn 5s": 3, "Ge 4s": 2, "the rest": 9}, "states_at_the_fermi_level_per_eV_per_atom_of_its_element": {"La 5d": 0.59, "La 4f": 0.12, "Au 5d": 0.094, "Sn 5s": 0.039, "Sn 5p": 0.34, "Ge 4s": 0.064, "Ge 4p": 0.34}}, "ground_state": {"method": "r²SCAN", "program": "our DFT code", "energy_above_hull_meV_per_atom": 20, "magnetic_order": "none"}, "notes_on_the_results": {"notes": ["Within 1.5 eV of the Fermi level the density of states, per eV and atom and averaged over about 0.1 eV, is highest (4.62) at the upper end of that range. Within 1.5 eV of the Fermi level it is lowest (0.24) at +0.50 eV."]}, "run_times": {"this_property": ["Our DFT code, r²SCAN single point with density of states (10 atoms, 256 k-points, 1,176-point k-mesh for the density of states): 42 s on 16 vCPUs (AMD EPYC)."]}}